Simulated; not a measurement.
{"formula": "BaSi(AsO4)2", "space_group": "C2/m", "property": "Seebeck coefficient against doping and temperature", "of": {"carriers": "holes"}, "method": {"name": "Boltzmann equation at a constant relaxation time, on HSE06's bands with spin–orbit coupling, as our own script fitted them to its levels and r²SCAN's", "program": "The DFT code and BoltzTraP2 26.3.1", "known_error": "In our only tests with gaps over 1 eV in r²SCAN, on three oxides and TiCoSb, whose gaps reach 2.2 eV, it fell short of all 14 measured coefficients, typically by a third."}, "notes": ["BoltzTraP2 interpolated the bands from 292 k-points that symmetry leaves distinct, and misses further points near the edges by about 1 meV.", "Each mass is that of one parabolic band with as many holes and the same conductivity or Seebeck coefficient.", "While one sign of carrier conducts, the coefficient depends on how the relaxation time changes with energy, and not on its length. The second set of values has scattering in proportion to the density of states, which in doped crystals missed measurements by more, nearly always falling short, and sometimes had the wrong sign.", "Doping only moves the Fermi level in the static crystal's bands, which is crude at 10²¹ per cm³. Phonon drag and polarons are left out, and whether the crystal can be so doped or so heated isn't calculated.", "The remaining notes are on the crystal's structure and ground state.", "The gap in r²SCAN is typically 20 to 30% too narrow, by our tests."], "caution": "Some of these results are doubtful; see the notes after them.", "structure": {"cell": {"a": 8.02, "b": 5.197, "c": 7.739, "beta": 94.76}, "sites": [["Ba", "2a", 0, 0, 0], ["Si", "2c", 0, 0, 0.5], ["As", "4i", 0.3687, 0, 0.6878], ["O", "4i", 0.2176, 0, 0.5252], ["O", "4i", 0.3178, 0, 0.8915], ["O", "8j", -0.0062, 0.2377, 0.668]], "relaxed_in": "r²SCAN", "starting_structure": "a calculated one from the Open Quantum Materials Database"}, "values": {"net_doping_per_cm3": [1e+18, 1e+19, 1e+20, 1e+21], "seebeck_coefficient_microvolt_per_K": {"300 K": [700, 502, 304, 118], "600 K": [762, 563, 365, 168], "900 K": [790, 592, 393, 194]}, "seebeck_coefficient_with_scattering_by_density_of_states_microvolt_per_K": {"300 K": [666, 468, 273, 110], "600 K": [754, 556, 359, 170], "900 K": [788, 590, 392, 195]}, "seebeck_coefficient_by_axis_microvolt_per_K": {"best conducting": {"300 K": [709, 510, 313, 128], "600 K": [769, 571, 372, 173], "900 K": [793, 595, 396, 195]}, "second": {"300 K": [665, 466, 268, 72], "600 K": [719, 521, 323, 133], "900 K": [770, 572, 375, 192]}, "third": {"300 K": [743, 544, 344, 128], "600 K": [782, 583, 383, 167], "900 K": [794, 596, 395, 176]}}, "conductivity_over_relaxation_time_1e18_per_ohm_m_s": {"300 K": [0.012, 0.12, 1.2, 11], "600 K": [0.011, 0.11, 1.1, 10], "900 K": [0.0099, 0.099, 0.98, 9.4]}, "conductivity_over_relaxation_time_by_axis_1e18_per_ohm_m_s": {"best conducting": {"300 K": [0.027, 0.27, 2.7, 27], "600 K": [0.026, 0.26, 2.6, 25], "900 K": [0.024, 0.24, 2.4, 23]}, "second": {"300 K": [0.0083, 0.083, 0.81, 5.8], "600 K": [0.0053, 0.053, 0.51, 4.1], "900 K": [0.0041, 0.041, 0.4, 3.6]}, "third": {"300 K": [0.0012, 0.012, 0.12, 1.3], "600 K": [0.0013, 0.013, 0.13, 1.2], "900 K": [0.0013, 0.013, 0.12, 1.1]}}, "fermi_level_below_the_valence_band_top_eV": {"300 K": [-0.15, -0.09, -0.03, 0.06], "600 K": [-0.35, -0.23, -0.11, 0.03], "900 K": [-0.56, -0.38, -0.2, 0.0]}, "conductivity_mass_in_electron_masses": {"300 K": [2.3, 2.3, 2.3, 2.5], "600 K": [2.6, 2.6, 2.6, 2.7], "900 K": [2.9, 2.9, 2.9, 3.0]}, "seebeck_mass_in_electron_masses": {"300 K": [4.9, 4.9, 4.9, 4.4], "600 K": [4.0, 4.0, 4.0, 3.6], "900 K": [3.3, 3.3, 3.3, 3.0]}, "highest_power_factor_over_relaxation_time_1e10_W_per_m_K2_s": {"300 K": 17, "600 K": 29, "900 K": 35}, "doping_at_that_power_factor_per_cm3": {"300 K": 5e+20, "600 K": 9e+20, "900 K": 1e+21}, "seebeck_coefficient_at_that_power_factor_microvolt_per_K": {"300 K": 165, "600 K": 181, "900 K": 194}, "gap_of_these_bands_eV": 5.63}, "ground_state": {"method": "r²SCAN", "program": "dft", "energy_above_hull_meV_per_atom": 42, "magnetic_order": "none"}, "notes_on_the_results": {"notes": ["The bands are r²SCAN's, corrected by a fit to HSE06's own levels at 54 k-points. Near the edges the fit misses a point that is left out of it by about 2 meV, on average.", "The bands have a gap of 5.63 eV, against a gap of 4.38 eV in r²SCAN with spin–orbit coupling.", "Within 0.3 eV of their top, the valence bands have maxima at the zone-boundary point k = (1, 0, 0) (one valley). Here k is in the reciprocal axes of the conventional cell. Valleys with a barrier of under 15 meV between them count as one.", "The values without an axis are for grains of all orientations side by side. In so low a symmetry the axes are the conductivity's principal ones, which are found anew at each doping and temperature. It can conduct under 5% as well along the third as it does at best, so the coefficient there is of little use.", "The highest power factor is sought among the dopings of 10¹⁷ to 10²¹ per cm³ that give the coefficient the carriers' own sign, and leave the Fermi level within 0.5 eV of the gap. At 900 K it is still rising at one of those limits."]}, "run_times": {"this_property": ["r²SCAN+SOC single point with band energies, 5 runs (12 atoms, 64 k-points): from 11 s (bands at 11 k-points) to 31 s (bands at 78 k-points) on 16 vCPUs (Intel Xeon), summing to 1.8 min.", "Gaussian-process model of a hybrid's correction to the bands, 3 runs: 1 to 3 s each on 4 vCPUs (Intel Xeon), summing to 6 s.", "HSE06+SOC single point with band energies, 2 runs (12 atoms, 24 k-points, light settings): 56 s (bands at 24 k-points) and 1.7 min (bands at 19 k-points) on 16 vCPUs (Intel Xeon).", "BoltzTraP2, band interpolation and Boltzmann transport (12 atoms, 9 bands, 292 irreducible k-points): 6 s on 4 vCPUs (Intel Xeon).", "BoltzTraP2, band interpolation and search for valleys (12 atoms, 9 bands, 292 irreducible k-points): 3 s on 4 vCPUs (Intel Xeon).", "Together these used 71 vCPU-minutes."]}}